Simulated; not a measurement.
{"formula": "SrPb2CrCl8", "space_group": "P2/m", "property": "effective masses", "method": {"name": "r²SCAN+U+rVV10 without spin–orbit coupling or phonons, as the bare bands' conductivity masses, averaged over each edge's carriers at 300 K", "program": "The DFT code and BoltzTraP2 26.3.1"}, "notes": ["A carrier's mass is the harmonic mean over directions.", "The distance to the next band is the least at one k-point, among the states within 0.1 eV of the edge.", "Spin–orbit coupling on its heavy atoms can change the masses markedly.", "The moments are held in their order, which a real crystal may have lost at 300 K. Another order, even of nearly the same energy, can halve or double a heavy mass.", "Values are capped at 50 mₑ. A heavier mass is only rough, and the interpolation's noise can make it far too light.", "These masses can depend strongly on the U, and with the same U two codes differed by a quarter in one of our tests. Real carriers in such a crystal may hop as small polarons, which are left out.", "The remaining notes are on the crystal's structure and ground state.", "In our tests on five chlorides and bromides, the gap in r²SCAN with a U was up to 1.5 eV too narrow.", "r²SCAN+U+rVV10 can choose the wrong magnetic order, or give one to a crystal that really has none."], "caution": "Some of these results are doubtful; see the notes after them.", "values": {"electron_mass_mₑ": "over 50", "electron_masses_by_direction_mₑ": {"along [101]": "over 50", "along b": "over 50", "at 3° from [10−1]": "over 50"}, "electron_density_of_states_mass_mₑ": 20, "effective_density_of_conduction_states_at_300_K_per_cm3": 2.2e+21, "distance_to_the_next_conduction_band_of_its_spin_eV": 1.18, "hole_mass_mₑ": 8.6, "hole_masses_by_direction_mₑ": {"along c": 3.1, "normal to the bc plane": "over 50", "along b": "over 50"}, "hole_density_of_states_mass_mₑ": 7.7, "effective_density_of_valence_states_at_300_K_per_cm3": 5.3e+20, "distance_to_the_next_valence_band_of_its_spin_eV": 0.98}, "structure": {"cell": {"a": 6.285, "b": 8.32, "c": 6.689, "beta": 92.19}, "sites": [["Sr", "1a", 0, 0, 0], ["Pb", "2l", 0.5, 0.2657, 0.5], ["Cr", "1b", 0, 0.5, 0], ["Cl", "2m", 0.2534, 0, 0.6558], ["Cl", "2n", 0.2356, 0.5, 0.6637], ["Cl", "4o", 0.2305, 0.2871, 0.1356]], "relaxed_in": "r²SCAN+U+rVV10 (U = 1 eV on Cr)", "starting_structure": "a calculated one from the Alexandria database"}, "ground_state": {"method": "r²SCAN+U+rVV10", "program": "dft", "energy_above_hull_meV_per_atom": 85, "magnetic_order": "antiferromagnetic"}, "notes_on_the_results": {"notes": ["Electrons: 55 mₑ along [101], 380 along b and 1900 at 3° from [10−1], with a harmonic mean of 140. Their density-of-states mass, with all bands and valleys, is 19.9 mₑ. At the edge's own wavevector, the next band of its spin lies 1.41 eV higher. Among the states within 0.1 eV of the edge, that vertical distance falls to about 1.18 eV.", "Holes: 3.08 mₑ along c, 64 normal to the bc plane and 110 along b, with a harmonic mean of 8.59. Their density-of-states mass, with all bands and valleys, is 7.67 mₑ. At the edge's own wavevector, the next band of its spin lies 1.06 eV lower. Among the states within 0.1 eV of the edge, that vertical distance falls to about 0.98 eV.", "The gap of these bands, 1.49 eV, is well under HSE06's, 3.06, but HSE06 can overstate the gaps of such compounds, so either may be the nearer.", "The magnetic cell is twice as large as the crystal's primitive cell. That folds the bands, so the next band can be the same one, brought from another wavevector."], "on_the_method": {"known_error": "We have no test on magnets or on bands as narrow as its electrons' and holes', whose masses depend strongly on the functional and the U, and whose real carriers often hop as small polarons."}}, "run_times": {"this_property": ["r²SCAN+U+rVV10 single point with band energies, 5 runs (24 atoms, 54 k-points, spin-polarised): from 20 s (bands at 27 k-points) to 7.2 min (bands at 320 k-points) on 16 vCPUs, summing to 13 min.", "BoltzTraP2, band interpolation and Boltzmann transport (24 atoms, 4 bands, 150 irreducible k-points): 3 s on 4 vCPUs (AMD EPYC).", "Together these used 3.4 vCPU-hours."]}}